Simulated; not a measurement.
{"formula": "Tl2HgSnTe4", "space_group": "I-42m", "property": "Seebeck coefficient against doping and temperature", "of": {"carriers": "electrons"}, "method": {"name": "Boltzmann equation at a constant relaxation time, on r²SCAN's bands with spin–orbit coupling and without rVV10", "program": "The DFT code and BoltzTraP2 26.3.1", "known_error": "In our tests on 18 doped crystals with gaps under 1 eV in r²SCAN, it missed 76 measured coefficients by 24 μV/K in the median, and nine in ten by under 100."}, "notes": ["BoltzTraP2 interpolated the bands from 219 k-points that symmetry leaves distinct, and misses further points near the edges by about 1 meV.", "The undoped values hang on the gap, and the coefficient above all on the assumption that electrons and holes have the same relaxation time.", "Each mass is that of one parabolic band with as many electrons and the same conductivity or Seebeck coefficient. Those are of the electrons alone, and count the undoped crystal's own among them.", "The values without an axis are for grains of all orientations side by side.", "While one sign of carrier conducts, the coefficient depends on how the relaxation time changes with energy, and not on its length. The second set of values has scattering in proportion to the density of states, which in doped crystals missed measurements by more, nearly always falling short, and sometimes had the wrong sign.", "Doping only moves the Fermi level in the static crystal's bands, which is crude at 10²¹ per cm³. Phonon drag and polarons are left out, and whether the crystal can be so doped or so heated isn't calculated."], "caution": "Some of these results are doubtful; see the notes after them.", "values": {"net_doping_per_cm3": [1e+18, 1e+19, 1e+20, 1e+21], "seebeck_coefficient_microvolt_per_K": {"300 K": [-346, -186, -61, -38], "600 K": [-178, -236, -123, -63], "900 K": [-149, -185, -176, -81]}, "seebeck_coefficient_with_scattering_by_density_of_states_microvolt_per_K": {"300 K": [-298, -136, -23, 20], "600 K": [-170, -180, -52, 31], "900 K": [-125, -138, -84, 24]}, "seebeck_coefficient_by_axis_microvolt_per_K": {"a": {"300 K": [-334, -185, -60, -37], "600 K": [-122, -220, -122, -64], "900 K": [-104, -150, -173, -83]}, "c": {"300 K": [-363, -187, -62, -38], "600 K": [-278, -260, -125, -63], "900 K": [-226, -239, -180, -80]}}, "conductivity_over_relaxation_time_1e18_per_ohm_m_s": {"300 K": [0.19, 1.7, 14, 69], "600 K": [0.91, 1.8, 12, 65], "900 K": [2.6, 3.1, 11, 59]}, "conductivity_over_relaxation_time_by_axis_1e18_per_ohm_m_s": {"a": {"300 K": [0.16, 1.4, 12, 59], "600 K": [0.87, 1.5, 11, 55], "900 K": [2.5, 2.8, 9.3, 50]}, "c": {"300 K": [0.23, 2.1, 17, 91], "600 K": [0.98, 2.2, 16, 85], "900 K": [2.9, 3.6, 14, 77]}}, "undoped_seebeck_coefficient_microvolt_per_K": {"300 K": -212, "600 K": -157, "900 K": -144}, "undoped_seebeck_coefficient_with_scattering_by_density_of_states_microvolt_per_K": {"300 K": -250, "600 K": -159, "900 K": -123}, "undoped_seebeck_coefficient_by_axis_microvolt_per_K": {"a": {"300 K": -118, "600 K": -95, "900 K": -98}, "c": {"300 K": -398, "600 K": -273, "900 K": -224}}, "undoped_conductivity_over_relaxation_time_1e18_per_ohm_m_s": {"300 K": 0.062, "600 K": 0.86, "900 K": 2.6}, "undoped_conductivity_over_relaxation_time_by_axis_1e18_per_ohm_m_s": {"a": {"300 K": 0.062, "600 K": 0.84, "900 K": 2.5}, "c": {"300 K": 0.062, "600 K": 0.89, "900 K": 2.8}}, "undoped_carriers_of_each_sign_per_cm3": {"300 K": 2.6e+17, "600 K": 4.2e+18, "900 K": 1.6e+19}, "fermi_level_above_the_conduction_band_bottom_eV": {"300 K": [-0.05, 0.02, 0.17, 0.44], "600 K": [-0.07, -0.02, 0.15, 0.42], "900 K": [-0.07, -0.05, 0.1, 0.4]}, "conductivity_mass_in_electron_masses": {"300 K": [0.16, 0.17, 0.21, 0.41], "600 K": [0.19, 0.19, 0.23, 0.43], "900 K": [0.23, 0.24, 0.27, 0.48]}, "seebeck_mass_in_electron_masses": {"300 K": [0.39, 0.4, 0.45, 1.3], "600 K": [0.43, 0.44, 0.5, 1.1], "900 K": [0.52, 0.53, 0.59, 0.95]}, "highest_power_factor_over_relaxation_time_1e10_W_per_m_K2_s": {"300 K": 9.8, "600 K": 27, "900 K": 44}, "doping_at_that_power_factor_per_cm3": {"300 K": 1e+21, "600 K": 8e+20, "900 K": 5e+20}, "seebeck_coefficient_at_that_power_factor_microvolt_per_K": {"300 K": -38, "600 K": -70, "900 K": -107}, "with_a_coefficient_of_at_least_100_microvolt_per_K": {"highest_power_factor_over_relaxation_time_1e10_W_per_m_K2_s": {"300 K": 6.2, "600 K": 20}, "doping_at_that_power_factor_per_cm3": {"300 K": 2e+19, "600 K": 2e+20}, "seebeck_coefficient_at_that_power_factor_microvolt_per_K": {"300 K": -134, "600 K": -101}}, "gap_of_these_bands_eV": 0.18}, "structure": {"cell": {"a": 8.491, "c": 7.223}, "sites": [["Tl", "4c", 0, 0.5, 0], ["Hg", "2a", 0, 0, 0], ["Sn", "2b", 0, 0, 0.5], ["Te", "8i", 0.1819, 0.1819, 0.2606]], "relaxed_in": "r²SCAN+rVV10", "starting_structure": "a measured one from the Crystallography Open Database"}, "ground_state": {"method": "r²SCAN+rVV10", "program": "dft", "energy_above_hull_meV_per_atom": 0, "magnetic_order": "none"}, "notes_on_the_results": {"notes": ["The undoped crystal's own electrons and holes change the coefficient by 10 μV/K or more up to 10¹⁸ per cm³ at 300 K, up to 10¹⁹ at 600 K and up to 10¹⁹ at 900 K, and the second set's often at heavier doping and lower temperature too. Those values hang on the gap, and on giving electrons and holes the same relaxation time. r²SCAN usually makes a gap too narrow. HSE06 gives these bands a gap of 0.38 eV.", "The bands have a gap of 0.18 eV, against a gap of 0.24 eV without spin–orbit coupling.", "Within 0.3 eV of their bottom, the conduction bands have minima at a point near k = (0.5, 0.5, 0.28) (4 valleys) and at a point near k = (0, 0, 0.81) (2 valleys, 0.28 eV higher). Here k is in the reciprocal axes of the conventional cell. Valleys with a barrier of under 15 meV between them count as one.", "The highest power factor is sought among the dopings of 10¹⁷ to 10²¹ per cm³ that give the coefficient the carriers' own sign, and leave the Fermi level within 0.5 eV of the gap. At 300 K it is still rising at one of those limits. At 300 and 600 K its coefficient is under 100 μV/K in size, so the carriers' own conduction of heat would leave a poor thermoelectric.", "The remaining notes are on the crystal's structure and ground state.", "In r²SCAN+rVV10, a gap as narrow as this crystal's is often half the real one, or less."]}, "run_times": {"this_property": ["r²SCAN single point, 2 runs (8 atoms): 8 s (32 k-points) and 19 s (144 k-points) on 4 vCPUs (AMD EPYC).", "r²SCAN single point with band energies, 4 runs (8 atoms, 5×5×5 k-mesh): from 15 s (bands at 10 k-points) to 35 s (bands at 60 k-points) on 4 vCPUs (AMD EPYC), summing to 85 s.", "r²SCAN+SOC single point with band energies, 4 runs (8 atoms, 4×4×4 k-mesh): from 13 s (bands at 23 k-points) to 27 s (bands at 99 k-points) on 16 vCPUs (AMD EPYC), summing to 85 s.", "BoltzTraP2, band interpolation and Boltzmann transport (8 atoms, 12 bands, 219 irreducible k-points): 11 s on 4 vCPUs (AMD EPYC).", "BoltzTraP2, band interpolation and search for valleys (8 atoms, 12 bands, 219 irreducible k-points): 9 s on 4 vCPUs (AMD EPYC).", "Together these used 31 vCPU-minutes."]}}